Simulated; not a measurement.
{"material": "PdSb₂ on CdTe(001)", "family": "metallic compounds on III–V and II–VI semiconductors", "design": {"semiconductor": "CdTe", "face": "(001)", "contact": "PdSb2"}, "name": "PdSb₂ on CdTe(001)", "semiconductor": "CdTe", "semiconductor_face": "(001)", "contact": "PdSb2", "contact_structure": "relaxed from COD 9012347", "contact_space_group": "Pa-3", "spin": "none, so any magnetic order is left out", "terminating_element": null, "segregated_element": null, "method": "Periodic cells of alternating semiconductor and contact, each with two interfaces and its own orientation of the contact, which takes the strain. The learned potential PET-MAD chose each cell's endings and arrangement. Our DFT code then relaxed all but the semiconductor's middle in r²SCAN (PAW, 480 eV). A barrier joins r²SCAN's Fermi level to the bulk's HSE06 band edges through the electrostatic potential in that middle, with spin–orbit coupling in the valence edge. It and the interface energy are means of the cell's two interfaces. The interface energy is against the bulk semiconductor and the strained contact, whose strain energy is the learned potential's, at the chemical potentials given, which are in the middle of any range that is left free, and against the pure element for any added atoms. That with no reservoir has each cell at the potentials that favour it least, of those that the two crystals allow. A relaxation has settled once its forces are under 0.12 eV/Å and the next step promises under 0.03 eV, or once they are under 0.35 eV/Å and two steps have gained under 0.03 eV.", "check_against_measurements": {"summary": "This method failed its comparison with measurements on such contacts. Against 47 published barriers of cleanly laid contacts on III–V crystals, nearly all pure metals and two on an antimony-covered face, it was 0.30 eV off (root mean square), and 0.19 eV too low on average. The difference between two contacts on one crystal was 0.22 eV off, which is worse than the 0.17 eV of predicting none, though the difference between two semiconductors under one metal did beat that. These compounds, the ordered alloys and interface energies are unchecked. So these values are this method's, and aren't known to be a real contact's.", "properties": {}}, "notes": ["with one cell, the barrier is that of the arrangement found, and another search could give a different one", "every interface is clean and at 0 K; the search lets the outer 3 to 4 Å of each crystal mix, which for a reactive metal can take up most or all of the contact, as that may be only 11 Å thick", "the search is short and can miss the lowest arrangement, and the barriers have no image lowering or band bending", "the k-mesh is shifted to leave out the zone's centre, so states at a band's very edge aren't sampled; a negative barrier means that the Fermi level lies in the band, and its size is rough", "VASP supplied the band edges' small steps from the k-mesh to the true extrema, and the spin–orbit shift", "the comparison with measurements above has no II–VI crystal; in a separate one, electron barriers on ZnS, ZnTe and CdTe were nearly 0.4 eV too low"], "caution": "Some of these results are doubtful; see the notes after them.", "electron_barrier_eV": 0.45, "hole_barrier_eV": 0.8, "hse06_band_gap_eV": 1.24, "interface_energy_J_per_m2": 1.01, "interface_energy_with_no_reservoir_J_per_m2": 1.16, "values_are": "means over the cells", "cells_without_a_result": 0, "barrier_standard_error_eV": 0.15, "barrier_standard_error_is": "from the difference between a cell's two interfaces", "chemical_potentials_against_the_elements_eV": {"Cd": -0.57, "Te": -0.57, "Pd": -0.52, "Sb": -0.26}, "cells": [{"contact_face": "(100)", "contact_strains_percent": [0.6, 0.6], "area_angstrom2": 43.0, "formula": "Cd15Pd6Sb11Te16", "electron_barrier_eV": 0.45, "hole_barrier_eV": 0.8, "interface_energy_J_per_m2": 1.01, "rough_electron_barriers_at_the_semiconductors_upper_and_lower_faces_from_the_field_in_its_middle_eV": [0.3, 0.6], "k_mesh": [4, 4, 1], "largest_force_eV_per_angstrom": 0.29, "relaxation_settled": false, "thickest_mixed_layer_angstrom": 0.0, "contact_atoms": 17, "contact_atoms_over_3.6_angstrom_from_the_semiconductors": 9, "structure_from_the_learned_potential": {"lattice_angstrom": [[4.639, 4.639, 0.0], [-4.639, 4.639, 0.0], [1.131, -0.888, 34.648]], "species": ["Sb", "Sb", "Pd", "Pd", "Sb", "Sb", "Cd", "Te", "Te", "Cd", "Cd", "Te", "Te", "Cd", "Cd", "Te", "Te", "Cd", "Cd", "Te", "Te", "Cd", "Cd", "Te", "Te", "Cd", "Cd", "Te", "Te", "Cd", "Cd", "Te", "Te", "Cd", "Cd", "Te", "Te", "Sb", "Pd", "Pd", "Sb", "Sb", "Pd", "Pd", "Sb", "Sb", "Sb", "Sb"], "cartesian_positions_angstrom": [[0.93, 5.318, -19.85], [-1.391, 3.831, -19.122], [2.071, 4.103, -14.115], [-1.723, 6.165, -15.532], [-0.222, 7.472, -13.882], [0.911, 1.769, -13.754], [-2.093, 2.124, -12.85], [-2.239, 4.7, -11.594], [2.331, 4.382, -11.365], [-0.007, 4.726, -9.784], [-4.498, 4.607, -9.862], [-0.01, 2.316, -8.247], [0.01, 7.0, -8.141], [-2.281, 2.309, -6.541], [2.279, 2.323, -6.551], [-2.32, 4.639, -4.92], [2.32, 4.639, -4.92], [4.639, 4.639, -3.28], [0.0, 4.639, -3.28], [0.0, 2.32, -1.64], [0.0, 6.959, -1.64], [2.32, 6.959, 0.0], [2.32, 2.32, 0.0], [-2.32, 4.639, 1.64], [2.32, 4.639, 1.64], [4.639, 4.639, 3.28], [0.0, 4.639, 3.28], [0.0, 2.32, 4.92], [0.0, 6.959, 4.92], [2.321, 6.949, 6.52], [2.328, 2.301, 6.57], [-2.445, 4.59, 8.207], [2.348, 4.66, 8.19], [-4.706, 4.669, 10.018], [-0.066, 4.482, 9.671], [-0.602, 6.887, 11.53], [0.672, 2.368, 11.519], [1.952, 5.815, 12.143], [-0.842, 7.198, 14.305], [-2.717, 2.38, 14.674], [1.367, 3.261, 18.52], [-1.626, 3.752, 12.757], [1.361, 5.593, 17.13], [-3.334, 5.394, 14.789], [-6.185, 1.403, 16.58], [-2.129, 3.178, 18.78], [-4.048, 3.601, 16.552], [-0.932, 0.486, 18.672]]}, "structure_relaxed_in_r2scan": {"lattice_angstrom": [[4.639, 4.639, 0.0], [-4.639, 4.639, 0.0], [0.699, -1.95, 34.887]], "species": ["Sb", "Sb", "Pd", "Pd", "Sb", "Sb", "Cd", "Te", "Te", "Cd", "Cd", "Te", "Te", "Cd", "Cd", "Te", "Te", "Cd", "Cd", "Te", "Te", "Cd", "Cd", "Te", "Te", "Cd", "Cd", "Te", "Te", "Cd", "Cd", "Te", "Te", "Cd", "Cd", "Te", "Te", "Sb", "Pd", "Pd", "Sb", "Sb", "Pd", "Pd", "Sb", "Sb", "Sb", "Sb"], "cartesian_positions_angstrom": [[-0.124, 6.503, -20.082], [-2.462, 4.613, -19.222], [2.801, 4.643, -14.061], [-2.277, 6.225, -15.324], [-0.296, 7.111, -13.808], [0.625, 3.053, -14.097], [-1.924, 2.371, -12.629], [-2.402, 4.878, -11.573], [2.32, 4.479, -11.38], [-0.167, 4.64, -9.895], [-4.535, 4.562, -9.788], [-0.019, 2.314, -8.227], [0.003, 6.901, -8.163], [-2.303, 2.32, -6.555], [2.293, 2.328, -6.572], [-2.32, 4.639, -4.92], [2.32, 4.639, -4.92], [4.639, 4.639, -3.28], [0.0, 4.639, -3.28], [0.0, 2.32, -1.64], [0.0, 6.959, -1.64], [2.32, 6.959, 0.0], [2.32, 2.32, 0.0], [-2.32, 4.639, 1.64], [2.32, 4.639, 1.64], [4.639, 4.639, 3.28], [0.0, 4.639, 3.28], [0.0, 2.32, 4.92], [0.0, 6.959, 4.92], [2.312, 6.944, 6.549], [2.318, 2.319, 6.558], [-2.205, 4.627, 8.2], [2.32, 4.639, 8.196], [-4.554, 4.744, 9.734], [0.042, 4.651, 9.983], [-0.373, 7.133, 11.488], [0.232, 2.288, 11.616], [2.352, 5.648, 12.272], [-1.945, 8.059, 13.623], [-3.655, 2.7, 13.807], [0.319, 2.659, 18.563], [-2.42, 5.162, 13.903], [0.58, 6.436, 16.662], [-3.849, 6.502, 15.905], [-6.39, 0.654, 17.075], [-3.719, 2.766, 19.122], [-5.105, 4.089, 15.682], [-2.1, -0.082, 18.99]]}}], "notes_on_the_results": {"notes": ["the relaxation of cell 1 stopped before it had settled, so those values aren't a fully relaxed interface's", "the search could add or remove atoms at the chemical potentials given, as if from a reservoir, and the interface energy includes what that gained; had the two crystals been their only source, with pure elements left over, the same cells would give 1.16 J/m², or less if those elements reacted in turn", "the calculated gap is 0.2 to 0.4 eV narrower than the measured one"]}, "run_times": ["structure search with the learned potential PET-MAD (48 atoms): 390 s on 16 vCPUs (AMD EPYC).", "r²SCAN relaxation in our DFT code (48 atoms): 273 s on 16 vCPUs (Intel Xeon).", "r²SCAN single point in our DFT code (48 atoms): 219 s on 16 vCPUs (AMD EPYC)."]}